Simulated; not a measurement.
{"formula": "Na6MgS4", "space_group": "P6_3mc", "property": "refractive index and optical absorption", "method": {"name": "r²SCAN by independent particles, moved to HSE06's gap, without excitons, local fields, phonons or spin–orbit coupling", "program": "dft", "known_error": "In our tests on 54 crystals with direct gaps over 1.2 eV, it missed the refractive index measured below the gap by 3% on average, while Abbe numbers were about a quarter too high, and absorption near the edge was often only half the measured."}, "notes": ["The onsets share the error of HSE06's gap. In our tests on 150 semiconductors to which it gave 1 to 4 eV, HSE06 missed the measured gap by 0.3 eV on average, and was up to about 1 eV too narrow in ionic ones.", "The remaining notes are on the crystal's structure and ground state.", "The gap in r²SCAN is typically 20 to 30% too narrow, by our tests."], "values": {"refractive_index_at_long_wavelengths": 1.88, "electronic_permittivity": 3.52, "refractive_index_at_589_nm": 1.94, "refractive_index_at_589_nm_by_polarisation": {"across c": 1.95, "along c": 1.94}, "birefringence_at_long_wavelengths": 0.008, "birefringence_at_589_nm": 0.008, "abbe_number": 18, "onset_of_direct_absorption_at_1_per_μm_eV": 3.66, "onset_above_band_gap_eV": 0.1, "onset_of_direct_absorption_at_10_per_μm_eV": 4.5, "direct_absorption_at_589_nm_per_μm": 0, "efficiency_of_an_ideal_solar_cell_0.5_μm_thick_by_direct_absorption_percent": 0.7}, "structure": {"cell": {"a": 9.001, "c": 6.933}, "sites": [["Na", "6c", 0.146, 0.854, 0], ["Na", "6c", 0.467, 0.533, 0.3301], ["Mg", "2b", "1/3", "2/3", 0.713], ["S", "2b", "1/3", "2/3", 0.0632], ["S", "6c", 0.1856, 0.8144, 0.6041]], "relaxed_in": "r²SCAN", "starting_structure": "a guess, made by putting other elements into another crystal's structure, and relaxing or resizing it with learned potentials"}, "ground_state": {"method": "r²SCAN", "program": "dft", "energy_above_hull_meV_per_atom": 0, "magnetic_order": "none"}, "notes_on_the_results": {"notes": ["Every transition is moved up by 0.39 eV, which makes the least direct gap 3.56 eV, as in HSE06. That is also its band gap.", "The transition across r²SCAN's least direct gap, at Γ, is allowed: its Kane energy 2|p|²/m is 2.32 eV, as a mean over polarisations (0.00 across c and 7.0 along c).", "Some polarisation reaches 1 per μm at 3.57 eV, and at 3.76 eV all of them do, a spread of 0.18 eV. By axis, it is first reached at 3.76 eV across c and 3.57 eV along c.", "Up to 11 eV, the mean ε₂, smoothed by 0.1 eV, has peaks of 6.1 at 6.3 eV and 5.5 at 8.6 eV."]}, "run_times": {"this_property": ["HSE06 single point with band energies (22 atoms, 12 k-points, bands at 4 k-points): 32 s on 16 vCPUs (Intel Xeon).", "r²SCAN single point with independent-particle optics (22 atoms, 36 k-points, 179 bands, k·p interpolation between the k-points): 1.9 min on 4 vCPUs (Intel Xeon).", "r²SCAN single point with independent-particle optics (22 atoms, 36 k-points, 1 k-point for the optics, 42 empty bands): 35 s on 4 vCPUs (Intel Xeon).", "Together these used 18 vCPU-minutes."]}}